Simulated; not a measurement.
{"film": "amorphous In–Zn oxide (In:Zn = 1:2)", "defect": "an oxygen vacancy", "method": "Plane-wave PAW DFT in VASP 6.6.1, with the potentials In_d, Ga_d_GW, Zn, O and H, at 450 eV, in a periodic amorphous cell of about 72 metal atoms, made self-consistent at the one k-point (¼, ¼, ¼). Each run begins with a rough one in PBEsol, which in a charged cell gives a BRMIX warning, as it starts from neutral atoms. Every run is a single point at a structure that r²SCAN relaxed in our DFT code, in a cell that a learned potential had quenched. A defect's structure is a minimum from a search about one site. It needn't be the lowest there, nor its charge the stable one. The cell has one defect for about 100 O, and a uniform background cancels any charge. Its O are matched to the perfect film's by the least movement, which also names any vacant site, and a distance from the defect is from the nearest of that site and its H. r²SCAN and LAK are meta-GGAs, and HSE06 is a screened hybrid. A shift is a core electron's binding energy, as XPS sees it, less its element's mean in the perfect cell. An initial-state shift has no hole, and is that of the depth of r²SCAN's 1s level, for the metals too. A shift with the hole comes from the cost in total energy of taking an electron from one atom's O 1s, In 3d, Ga 2p or Zn 2p shell and out of the cell, while the valence electrons relax, without spin, and the atoms and the other core electrons are held. That cost less the 1s level's depth is set against its mean over eight O, or two atoms of that metal, drawn at random from the perfect cell, and the difference is added to the initial-state shift. A defect's cell is aligned with the perfect one on the levels of the half of the atoms that lie furthest from the defect. The atoms described are any hydroxyl's O, the nearest metal to any H on metal and, where electrons are trapped, the nearby metal or pair of metals whose spheres gain most s electrons in r²SCAN. Beside an H, those must also match the metals that hold the electrons in our DFT code. If that leaves no O or no metal, the most changed one is added, which is that within 4 Å whose 1s level the defect moves most, up or down. In, Ga and Zn count as bonded to O within 2.65, 2.35 and 2.5 Å, and to H within 2.45, 2.2 and 2.25, and H to O within 1.3.", "film's_making": "The film is modelled by 7 cubic, periodic and stoichiometric cells of 156 atoms, with no surface and no hydrogen of their own. A learned potential cooled each from a melt, at 10 K/ps from 1,900 to 700 K, at no pressure. 1 more of this film's cells was dropped for beginning to crystallise. r²SCAN relaxed the cells to zero pressure, though a cube keeps a shear stress of about 1 GPa, and aged them: it put a vacancy (neutral, and +2) or a proton at each O, or a hydride beside each metal atom, relaxed, undid that and relaxed again, and kept any form that was over 0.04 eV lower with no O–O or metal–metal bond. A wider search can still find lower ones. A sputtered or ALD film isn't made so, and its structure may differ.", "known_errors": "An initial-state shift can have the wrong sign beside a defect: in our first 450 or so defects, r²SCAN's hole added 0.4 to 1.0 eV at a hydroxyl, and took 0.3 to 1.0 eV from a metal with trapped electrons, 0.2 ± 0.1 from a hydride's metal and 0.1 ± 0.2 from an O beside a vacancy. Beside a charged defect that was alone, with no free carriers, the shifts would be roughly 0.2 eV higher for each positive charge and lower for each negative one, which can be 100% of them, and that isn't added. The few drawn atoms leave the zero of the shifts with a hole unsure by about 0.04 eV, or 8% of a shift of 0.5 eV. In five defects' cells, a cutoff of 600 eV or four k-points moved r²SCAN's shifts by at most 0.01 eV, or 2% of their mean size. Between gases, such shifts were within about 5% of those of PySCF with all electrons, though each metal had only two or three gases. No larger cell was tried, and no second code has repeated a film.", "lab_check": "Against hydroxyls' measured O 1s shifts in eight crystalline hydroxides and oxyhydroxides, r²SCAN's were 14% (0.16 eV) off on average, mostly too small, which passes our bar of 25%. LAK's and HSE06's were 12% off. In amorphous InGaZnO₄, ZnGa₂O₄ and ZnAl₂O₄, seven separations of O 1s from a metal's line, less the same in that metal's own oxide, were 92% (0.23 eV) off in r²SCAN, which misses that bar, though the sources themselves scatter by 0.1 to 0.3 eV. The shifts of metal–metal bonds in GaSe and InSe had the right sign and were 33% too small, but are too few for a test. No shift at a vacancy or a hydride was checked.", "series": "XPS shifts: oxygen vacancies in amorphous In–Zn oxide (In:Zn = 1:2)", "cell": {"name": "cell 1, site 154", "atoms_with_no_defect": "In24 Zn48 O84", "side_Å": 12.46, "film's_density_g/cm³": 6.17}, "charge": "+2", "metals_about_the_vacant_site_in_the_perfect_film": "In3Zn2", "atoms_within_4_Å_of_the_defect_or_described_below,_by_their_numbers_in_this_cell,_xyz_in_Å": "the vacant site: 0.00 0.00 0.00; O 142: -1.85 -0.19 1.02; Zn 35: -0.43 0.75 -2.01; O 83: -0.43 -1.32 -1.86; In 8: 1.74 1.44 0.67; In 23: -0.26 -0.76 2.26; Zn 48: -2.07 -1.00 -0.72; O 127: 1.31 1.51 -1.39; In 2: 1.58 -1.67 -1.26; O 91: 2.72 -0.28 -0.14; O 147: 1.34 -1.86 1.54; O 94: 0.99 0.93 2.64; O 140: -1.29 2.41 -1.26; O 131: 0.42 3.19 0.91; Zn 58: -1.71 2.82 0.68; O 152: -2.87 0.17 -2.27; Zn 68: 3.28 0.74 -1.80; In 11: 0.56 3.58 -1.26; Zn 40: 0.55 -3.63 1.13; Zn 69: -0.10 2.58 2.89; O 130: 1.03 -3.67 -0.73; O 79: 2.29 -0.84 -3.10", "atoms": [{"line": "O 1s of atom 83", "is": "the most changed O within 4 Å", "neighbours_(and_how_many_O_each_metal_has)": "Zn at 2.02 Å (4 O), Zn at 2.06 Å (4 O), Zn at 2.08 Å (4 O), In at 2.13 Å (5 O)", "from_the_defect_Å": 2.32, "in_the_perfect_film": "Zn at 1.90 Å (4 O), Zn at 2.01 Å (5 O), In at 2.10 Å (5 O)", "moved_from_there_Å": 0.37, "initial-state_shift_in_r²SCAN_eV": 0.58, "of_which_the_change_from_the_perfect_film_eV": 0.97, "shift_with_the_hole_eV": {"r²SCAN": 0.51, "LAK": 0.53, "HSE06": 0.55}}, {"line": "In 3d of atom 8", "is": "the most changed metal within 4 Å", "neighbours": "O at 2.06, 2.11, 2.14, 2.17 and 2.20 Å; nearest metal Zn at 2.99 Å", "from_the_defect_Å": 2.36, "in_the_perfect_film": "O at 2.10, 2.15, 2.17, 2.22, 2.25 and 2.26 Å; nearest metal Zn at 3.01 Å", "moved_from_there_Å": 0.14, "initial-state_shift_in_r²SCAN_eV": 0.27, "of_which_the_change_from_the_perfect_film_eV": 0.49, "shift_with_the_hole_eV": {"r²SCAN": 0.2, "LAK": 0.23, "HSE06": 0.23}}], "other_atoms_within_4_Å": {"columns": "the atom (and its neighbours), its distance from the defect in Å, its initial-state shift in r²SCAN, and the change in that from the perfect film, in eV", "rows": ["O 142 (In2Zn, was In3Zn) 2.12 0.33 0.41", "Zn 35 (4 O) 2.19 0.02 0.18", "In 23 (4 O, was 5 O) 2.40 0.34 0.36", "Zn 48 (4 O, was 5 O) 2.41 0.13 0.24", "O 127 (In2Zn2) 2.43 -0.10 0.51", "In 2 (5 O) 2.62 0.53 0.30", "O 91 (In3Zn) 2.74 0.17 0.47", "O 147 (InZn2, was In2Zn2) 2.76 0.20 0.34", "O 94 (In3Zn) 2.97 0.81 0.42", "O 140 (In2Zn2) 3.01 -0.08 0.13", "O 131 (In2Zn3) 3.35 0.18 0.16", "Zn 58 (5 O) 3.36 0.09 0.05", "O 152 (InZn3) 3.67 -0.06 0.10", "Zn 68 (5 O) 3.81 -0.07 0.35", "In 11 (6 O) 3.83 -0.21 0.17", "Zn 40 (4 O) 3.84 0.29 0.09", "Zn 69 (4 O) 3.88 0.59 0.07", "O 130 (InZn3) 3.88 0.57 0.11", "O 79 (InZn3) 3.94 0.37 0.18"]}, "initial-state_shifts_in_r²SCAN_of_the_cell's_83_O": {"mean_change_from_the_perfect_film_of_the_11_within_4_Å_eV": 0.35, "greatest_eV": {"here": 0.81, "at_the_same_sites_in_the_perfect_film": 0.64}, "number_over_+0.8_eV": {"here": 1, "at_the_same_sites_in_the_perfect_film": 0}}, "rough_addition_to_the_shifts_beside_the_defect_if_it_were_alone,_with_no_background_or_free_carriers,_as_a_point_charge_in_the_film's_calculated_static_permittivity_eV": 0.38, "mean_seconds_for_one_hole_on_16_vCPUs,_with_the_last_two_starting_from_r²SCAN's_orbitals": {"the start in PBEsol": 166, "r²SCAN": 297, "LAK": 372, "HSE06": 1898}, "run_times": ["r²SCAN ground state, with core levels and field gradients, in VASP, 2 runs (155 to 156 atoms): 474 to 585 s each on 16 vCPUs (AMD EPYC).", "single points with a core hole in r²SCAN, then LAK, then HSE06, in VASP, 2 runs (155 atoms): 2,157 to 3,313 s each on 16 vCPUs (AMD EPYC).", "LAK ground state, with core levels and field gradients, in VASP (155 atoms): 594 s on 16 vCPUs (AMD EPYC).", "HSE06 ground state, with core levels and field gradients, in VASP (155 atoms): 2,585 s on 16 vCPUs (Intel Xeon)."]}